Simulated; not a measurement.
{"formula": "La2NiO4", "space_group": "Cmce", "property": "vacancy", "of": {"defect": "Ni vacancy", "charge": 0}, "method": {"name": "r²SCAN+U (U = 2.4 eV on Ni) supercell, relaxed in a fixed cell", "program": "dft"}, "notes": ["It is in an antiferromagnetic supercell of 84 atoms that repeats every 11.2 Å.", "With a U, the energy of elemental Ni has a shift that is fitted to measured formation enthalpies.", "In the compound the chemical potential of Ni is at most its element's, and wherever it is lower, the vacancy costs less by as much.", "Only the neutral defect was calculated, though in a crystal with a gap a charged one may cost less.", "The remaining notes are on the crystal's structure and ground state.", "In our tests on oxides of divalent Mn or Ni, the gap in r²SCAN with a U was mostly too narrow, by up to 1.8 eV.", "r²SCAN+U can choose the wrong magnetic order, or give one to a crystal that really has none."], "structure": {"cell": {"a": 5.475, "b": 12.444, "c": 5.609}, "sites": [["La", "8f", 0, 0.1366, 0.4874], ["Ni", "4a", 0, 0, 0], ["O", "8e", 0.25, 0.4865, 0.25], ["O", "8f", 0, 0.1778, 0.0527]], "relaxed_in": "r²SCAN+U (U = 2.4 eV on Ni)", "starting_structure": "a measured one from the Crystallography Open Database"}, "values": {"formation_energy_with_its_atom_put_in_its_element_eV": 2.62, "element_as": "Ni's fitted energy", "change_of_net_moment_muB": 0.0}, "ground_state": {"method": "r²SCAN+U", "program": "dft", "energy_above_hull_meV_per_atom": 10, "magnetic_order": "antiferromagnetic"}, "notes_on_the_results": {"notes": ["Relaxing moves the nearest atoms: 6 O by between 0.01 Å inwards and 0.16 Å outwards.", "The crystal's gap in r²SCAN+U is 2.48 eV, and the vacancy leaves 2.0 empty states in it, about 0.9 eV above the valence band, and 2.0 empty states in it, about 2.1 eV above the valence band. Further empty levels lie down to about 0.2 eV under the conduction band.", "If Ni's charge in the crystal is +2, as was assumed, its vacancy leaves two holes. A U can hold them on single atoms, so relaxations were started with them on chosen atoms, and with none chosen. In the lowest, they go mainly to 2 Ni at 3.9 Å from the empty site. The moment within those atoms' spheres is 0.9 μB, against 1.6 in the crystal. Of the three starts, one ended in that state. The start on 1 Ni at 3.9 Å and 1 Ni at 5.5 Å ended with them on 1 Ni at 3.9 Å and 1 Ni at 5.5 Å, 0.26 eV higher, and with a net moment of 2.0 μB in the cell against the lowest's 0.0. The start with none chosen ended with them on no single atom with a U, 0.21 eV higher. No start put a lone hole on a single anion. Other placements may be lower.", "A learned potential (PET-OMat) gave DFT its first guess, and found no other low minimum by pushing the atoms around this vacancy. Two further starting structures for DFT had a new bond between two of the vacancy's anions. Those gave no clearly lower form."]}, "run_times": {"this_property": ["The learned potential PET-OMat, relaxations of a supercell with a vacancy (83 atoms, 1 defect position): 1.8 min on 16 vCPUs (AMD EPYC).", "r²SCAN+U relaxation in a fixed cell, 10 runs (8 k-points, spin-polarised): from 79 s (84 atoms, 5 steps) to 13 min (83 atoms, 19 steps) on 16 vCPUs (AMD EPYC), summing to 55 min.", "r²SCAN+U single point, 2 runs (14 atoms, spin-polarised): 21 s (96 k-points) and 50 s (48 k-points) on 4 vCPUs.", "r²SCAN+U single point (83 atoms, 16 k-points, spin-polarised): 99 s on 16 vCPUs (AMD EPYC).", "Together these used 16 vCPU-hours.", "Its runs, timed or not, include those on the perfect crystal, but not any shared ones behind its element's energy."]}}